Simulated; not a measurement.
{"fragment": "CHOH", "formula": "CH2O", "covered_by": "C6H6*, 3 in the cell, or 1.7 a nm²", "abbreviations": {"C6H6": "benzene, C6H6"}, "face": "Mo(110)", "about": "Part of a network of reactions for the thermal atomic layer deposition of Mo on itself. The slab was cut from the crystal at rev-vdW-DF2's lattice (a = 3.149 Å), and is 6.7 Å thick, with its lowest 50% of atoms held. In rev-vdW-DF2's tests of this slab with Cl, CO and an adatom, a finer k-mesh than the energies' moved an energy of adsorption by up to 0.03 eV (1.5%), a wider cell (where the site was the same) by 0.02 eV (0.8%), and more held layers by 0.02 eV (0.9%), where the percentages are of those energies' mean size. ", "method": "Plane-wave PAW DFT in our DFT code. rev-vdW-DF2 made the structures and vibrations, from starts that learned potentials proposed, and r²SCAN+rVV10, optB88-vdW and RPBE are single points on those structures. optB88-vdW is close kin to rev-vdW-DF2, so their agreement shows little. RPBE has no dispersion, so it binds large fragments too weakly, to the slab and to each other. A star marks what is adsorbed. Energies are electronic, with no zero-point energy unless they say so. PET-MAD ran with D3 dispersion. The slab is Mo100, with its lowest 50 atoms held, in a cell of 1.75 nm² by 22.5 Å, with a dipole correction. Its k-mesh is 2×2 shifted for structures and 3×3 for energies, which are extrapolated from a Gaussian smearing of 0.2 eV. Each energy had a search for lower electronic states. rev-vdW-DF2's also tested for a magnet, and the other methods have spin only where it found one. In a bond or a structure the slab's atoms are marked (s) and the layer's (l), and z is from the slab's highest atom under the layer alone. Atoms count as bonded within 1.22 times the sum of their covalent radii plus 0.1 Å, and hollows of different stacking aren't told apart. Wavenumbers are with the slab held still, so by the reduced mass the stretch of a bond to one of its atoms is too low, by up to about half where that atom is much the lighter. The layer is held still too, so the stretch of a heavy atom's bond to one of its light atoms can be several times too low. The layer's copies are spectators, and whatever the equation names is added to them. Every structure has that same count, which stay whole on the slab but are arranged anew, and its energy is taken against the layer alone, as its own search arranged it, which needn't be the lowest way. What is added can squeeze the spectators into the rest of a small cell, which can cost more than on a wide face at this coverage. Only a metal atom that is added, bare or in a complex, may bond to spectators, and not if one of its ligands is their like. Any other bond to one counts as another species, and so as another step. Whether such a layer would form, or last at a process's temperature, isn't tested here.", "the_layer_alone_in_rev-vdW-DF2": {"copies_by_their_bonds": {"C to 1 Mo (×3); C to 2 Mo (×2); C to 3 Mo": 3}}, "known_errors": ["Against 9 binding energies of H, O and small molecules on Ru, Rh and Ir, derived from measurements, the mean absolute error was 0.33 eV (29% of the mean size) in rev-vdW-DF2, 0.49 (43%) in r²SCAN+rVV10, 0.33 (29%) in optB88-vdW and 0.29 (25%) in RPBE. In rev-vdW-DF2, all of them were too strong. RPBE's error is mostly that of NH₃ and two alkanes, which it binds too weakly or not at all. In rev-vdW-DF2, 7 differences between them of over 0.2 eV (0.61 on average) were 25% off, and 100% had the right sign. So rev-vdW-DF2 missed our pass mark (0.2 eV and 25%, with differences under 50% off and 85% right in sign). Trends between faces are barely tested. No measured case had a halogen, a precursor or a large ligand, or was on Mo or a compound.", "That check is of clean faces. Among spectators only two values were checked, water's binding among O on Ru and CO's barrier to burning among O on Rh (with 0.44 of a layer, against the measured 0.5), and the mean absolute error was 0.18 eV (20% of the mean size) in rev-vdW-DF2, 0.33 (37%) in r²SCAN+rVV10, 0.18 (21%) in optB88-vdW and 0.27 (30%) in RPBE. These are too few for a pass.", "A lower arrangement may exist. A fragment that is no step's reactant has seldom had such a start.", "Of 161 random states and tops on covered faces, a search twice as long from another seed found one lower by over 0.1 eV for 29 (18%), by 1.12 eV at most, and only a higher one for 25. It found one for 1 of the 2 that had none.", "In 14 random cases with no spin in the narrower cells, VASP's r²SCAN+rVV10 gave the saddles' heights over their two ends within 0.008 eV of this program's on average (1.0% of their mean size), and 0.04 eV at worst."], "search": "The learned potential PET-MAD relaxed 73 starts, and then 32 changes to the lowest. Some were set aside, as a spectator broke up (3 starts); it broke up (2 starts); it bonded to a spectator (1 start). Another learned potential relaxed the lowest again. DFT relaxed 4 of the proposed structures.", "reaction": "CH4(g) + H2O(g) → CHOH* + 2 H2(g)", "its_energy_eV": {"covered": {"rev-vdW-DF2": 1.09, "r²SCAN+rVV10": 1.16, "optB88-vdW": 1.11, "RPBE": 1.92, "range": "0.83 eV, 63% of their mean size (0.07 eV without RPBE)", "signs": "agree"}, "clean": {"rev-vdW-DF2": 0.97, "r²SCAN+rVV10": 1.02, "optB88-vdW": 0.99, "RPBE": 1.75}}, "rise_from_the_clean_face_eV": {"rev-vdW-DF2": 0.12, "r²SCAN+rVV10": 0.13, "optB88-vdW": 0.12, "RPBE": 0.17, "range": "0.05 eV, 37% of their mean size (0.01 eV without RPBE)", "signs": "agree"}, "in_rev-vdW-DF2": {"bonded": "C to 3 Mo; O to 1 Mo", "bonded_on_the_clean_face": "C to 3 Mo; H to 1 Mo; O to 1 Mo", "bonds_to_the_slab_Å": {"C1–Mo(s)": [2.13, 2.24, 2.31], "O3–Mo(s)": [2.32]}, "own_bonds_Å": {"C1–H2": 1.14, "C1–O3": 1.48, "O3–H4": 0.98}, "bader_charge_e": -0.85, "bader_charges_e": {"C1": -0.35, "H2": -0.01, "O3": -1.03, "H4": 0.54}, "work_function_eV": {"the_layer_alone": 3.73, "with_it": 3.7}, "wavenumbers_cm-1": "146 161 239 363 456 532 575 761 1070 1188 2581 3437", "to_the_nearest_spectators_Å": ["O3–H(l) 2.69", "C1–H(l) 2.99", "H4–H(l) 3.23"], "structure_Å": "C1 0.00 0.00 1.35; H2 0.12 -1.00 1.87; O3 -1.01 0.73 2.15; H4 -0.68 1.65 2.24; Mo(s) -0.46 -1.70 -0.15; Mo(s) -1.45 0.87 -0.12; Mo(s) 1.33 0.87 -0.07; H(l) -2.33 -1.59 2.54; H(l) 2.35 1.45 2.51; H(l) -2.13 4.52 2.47"}, "notes": ["Some of the clean face's values are from a cell of another width."], "doubts": ["Some of these results are doubtful; see the notes after them."], "notes_on_the_results": {"doubts": ["In rev-vdW-DF2 1 of 5 starts of CHOH* on the clean face didn't stay as they were. The lowest of those became COH* + H*, 0.67 eV below the given state, which may be short-lived."]}, "run_times": ["a search for a fragment's layers with the learned potential PET-MAD (172 atoms): 2,164 s on 16 vCPUs (Intel Xeon).", "anneals by molecular dynamics, and relaxations with a learned potential, and not DFT (136 atoms): 90 s on one shared H100.", "relaxations with a learned potential, and not DFT, 2 runs (136 to 140 atoms): 2 s each on one shared H100.", "rev-vdW-DF2 relaxation of a slab in our DFT code, 8 runs (136 to 140 atoms): 226 to 973 s each on 16 vCPUs (AMD EPYC, Intel Xeon).", "rev-vdW-DF2 single point on a slab in our DFT code, with a search for lower electronic states, 4 runs (136 to 140 atoms): 117 to 1,660 s each on 16 vCPUs (AMD EPYC, Intel Xeon).", "a search for a fragment's poses with the learned potential PET-MAD (104 atoms): 204 s on 16 vCPUs (Intel Xeon).", "a search for a fragment's poses among spectators with the learned potential PET-MAD (140 atoms): 495 s on 16 vCPUs (Intel Xeon).", "r²SCAN+rVV10 single point on a slab in our DFT code, with a search for lower electronic states, 2 runs (136 to 140 atoms): 258 to 485 s each on 16 vCPUs (AMD EPYC, Intel Xeon).", "optB88-vdW single point on a slab in our DFT code, with a search for lower electronic states, 2 runs (136 to 140 atoms): 180 to 295 s each on 16 vCPUs (Intel Xeon).", "RPBE single point on a slab in our DFT code, with a search for lower electronic states, 2 runs (136 to 140 atoms): 91 to 199 s each on 16 vCPUs (AMD EPYC, Intel Xeon).", "rev-vdW-DF2 force constants of an adsorbate by finite differences in our DFT code (140 atoms): 861 s on 16 vCPUs (AMD EPYC)."]}